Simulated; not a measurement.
{"formula": "Fr2VCl6", "space_group": "I4/mmm", "property": "phonon spectrum", "method": {"name": "harmonic phonons by finite displacements in r²SCAN+U+rVV10", "program": "The DFT code for the forces and phonopy 4.13 for the interpolation, with our own scripts for the force constants and sums", "known_error": "In our tests of r²SCAN on magnetic insulators, mostly with a U, the highest optical frequency at Γ, without any longitudinal shift, was typically 1% from the measured one and at worst 35% (17 crystals), and the entropy, which lacks the spins' part, up to 22% too low (4)."}, "notes": ["The force constants are from frozen waves at 5 distinct wavevectors, on a superlattice that is at least 14 Å across.", "Its magnetic state has less symmetry than its space group, as has any distortion that comes with it, which can split modes, and where it makes two kinds of one named point, the softer is listed.", "The LO–TO splitting is from Born charges and ε∞ found by perturbation theory with PBEsol+U, on the crystal as relaxed in PBEsol+U, with a U of 2.4 eV on V, so the longitudinal modes and the highest frequency are less sure than the rest.", "The optical frequencies at Γ are without the shift of the longitudinal modes.", "The sums over the modes are given whether or not the crystal survives to each temperature, and leave out anharmonicity, thermal expansion and the spins' part.", "An instability between the calculated wavevectors could be missed, as could a weak one to a uniform strain.", "The Debye temperature is that of a Debye spectrum with the same mean frequency, and can lie far from the usual one, which rests on the sound waves.", "The dispersion's lines are in the reciprocal axes of the conventional cell, and run from Γ up to the wave that doubles the primitive cell. A point with * is interpolated, which is least sure for the lowest branches, and can make a real mode imaginary. At ζ = 0 the longitudinal modes have their shift for that direction. The moments make some equivalent directions unlike. Each line is only one of those, and its indices don't say which.", "Wavevectors q are in the reciprocal axes of the conventional cell.", "The vibrations are calculated without spin–orbit coupling, which can shift them with such heavy atoms.", "The remaining notes are on the crystal's structure and ground state.", "Nearly all the compounds of Fr from which the hull is built are copies of like elements' compounds, so a missing competing phase is likelier than usual.", "In our tests on five chlorides and bromides, the gap in r²SCAN with a U was up to 1.5 eV too narrow.", "r²SCAN+U+rVV10 can choose the wrong magnetic order, or give one to a crystal that really has none.", "A U can give moments to a compound with one d electron that really has none, as it does the metal SrVO₃, and VO₂, whose ions really pair.", "With a U, an order of the d orbitals can distort a crystal far more than it really does."], "caution": "Some of these results are doubtful; see the notes after them.", "values": {"has_imaginary_modes": false, "highest_frequency_cm-1": 366, "optical_frequencies_at_gamma_cm-1": [45, 46, 46, 73, 74, 74, 79, 83, 84, 125, 130, 132, 180, 186, 192, 194, 197, 199, 208, 232, 313, 321, 324, 328], "highest_longitudinal_frequency_at_gamma_cm-1": 366, "frequencies_at_zone_boundary_cm-1": {"q = (1/2, 0, 1/2)": [25, 26, 40, 42, 47, 55, 71, 72, 72, 84, 89, 89, 129, 129, 134, 180, 187, 194, 194, 196, 200, 217, 238, 311, 312, 313, 360], "q = (0, 0, 1)": [34, 36, 38, 39, 45, 57, 71, 71, 72, 81, 92, 93, 128, 132, 135, 179, 185, 192, 196, 197, 199, 200, 248, 312, 323, 324, 332], "q = (1/2, 1/2, 0)": [36, 38, 40, 40, 46, 56, 71, 71, 72, 86, 89, 92, 129, 133, 134, 181, 188, 192, 193, 198, 199, 223, 244, 312, 319, 325, 339]}, "dispersion_cm-1": {"(ζ, 0, 0)": {"ζ = 0": [0, 0, 0, 45, 46, 46, 73, 74, 79, 83, 84, 84, 125, 130, 132, 180, 186, 194, 197, 197, 199, 208, 232, 313, 321, 328, 362], "ζ = 1/2*": [20, 33, 43, 44, 44, 50, 70, 71, 74, 86, 88, 89, 129, 129, 134, 180, 186, 193, 196, 197, 199, 217, 236, 311, 313, 322, 353], "ζ = 1": [34, 36, 38, 39, 45, 57, 71, 71, 72, 81, 92, 93, 128, 132, 135, 179, 185, 192, 196, 197, 199, 200, 248, 312, 323, 324, 332]}, "(ζ, ζ, 0)": {"ζ = 0": [0, 0, 0, 45, 46, 46, 73, 74, 79, 83, 84, 84, 125, 131, 132, 180, 186, 194, 194, 199, 200, 208, 232, 313, 321, 326, 364], "ζ = 1/4*": [23, 23, 37, 44, 45, 46, 71, 72, 78, 84, 85, 89, 127, 132, 133, 181, 187, 192, 194, 199, 200, 218, 236, 312, 320, 326, 351], "ζ = 1/2": [36, 38, 40, 40, 46, 56, 71, 71, 72, 86, 89, 92, 129, 133, 134, 181, 188, 192, 193, 198, 199, 223, 244, 312, 319, 325, 339]}, "(0, 0, ζ)": {"ζ = 0": [0, 0, 0, 45, 46, 46, 74, 74, 79, 83, 84, 85, 125, 130, 132, 180, 186, 192, 194, 197, 200, 208, 232, 313, 324, 328, 354], "ζ = 1/2*": [23, 23, 38, 43, 44, 45, 72, 72, 79, 80, 88, 89, 126, 131, 134, 180, 186, 192, 195, 197, 200, 204, 241, 313, 324, 326, 343], "ζ = 1": [34, 36, 38, 39, 45, 57, 71, 71, 72, 81, 92, 93, 128, 132, 135, 179, 185, 192, 196, 197, 199, 200, 248, 312, 323, 324, 332]}}, "density_of_states": {"bin_width_cm-1": 20, "percent_of_modes": [1, 7, 14, 11, 11, 0, 11, 0, 0, 21, 4, 4, 1, 0, 0, 8, 4, 3, 0]}, "mean_frequency_cm-1": 149, "mean_frequency_by_element_cm-1": {"Fr": 46, "V": 242, "Cl": 167}, "debye_temperature_of_the_mean_frequency_K": 285, "widest_gap_cm-1": 63, "branch_groups": [{"branches": 6, "range_cm-1": [0, 57], "kinetic_energy_percent": {"Fr": 85, "Cl": 12}}, {"branches": 6, "range_cm-1": [70, 93], "kinetic_energy_percent": {"Cl": 77, "Fr": 14}}, {"branches": 3, "range_cm-1": [125, 135], "kinetic_energy_percent": {"Cl": 99}}, {"branches": 8, "range_cm-1": [179, 248], "kinetic_energy_percent": {"Cl": 93}}, {"branches": 4, "range_cm-1": [311, 366], "kinetic_energy_percent": {"Cl": 56, "V": 44}}], "zero_point_energy_meV_per_atom": 27.6, "vibrational_free_energy_meV_per_atom": {"50 K": 26, "100 K": 19, "200 K": -6, "298 K": -43, "600 K": -198, "1000 K": -464}, "vibrational_entropy_J_per_K_mol_atoms": {"50 K": 7.9, "100 K": 17.4, "200 K": 31.2, "298 K": 40.3, "600 K": 57.2, "1000 K": 69.8}, "isochoric_heat_capacity_J_per_K_mol_atoms": {"50 K": 10.4, "100 K": 17.1, "200 K": 22.1, "298 K": 23.5, "600 K": 24.6, "1000 K": 24.8}, "isochoric_specific_heat_at_298_K_J_per_g_K": 0.299, "mean_on_site_force_constant_N_per_m": {"Fr": 33, "V": 214, "Cl": 72}, "rms_displacement_along_one_axis_at_298_K_Å": {"Fr": 0.155, "V": 0.141, "Cl": 0.157}, "rms_displacement_along_one_axis_at_0_K_Å": {"Fr": 0.043, "V": 0.049, "Cl": 0.063}, "rms_displacement_by_axis_at_298_K_Å": {"Fr": {"c": 0.155, "perpendicular to c": 0.156}, "V": {"c": 0.138, "perpendicular to c": 0.142}, "Cl": {"c": 0.156, "perpendicular to c": 0.158}}}, "structure": {"cell": {"a": 7.224, "c": 10.401}, "sites": [["Fr", "4d", 0, 0.5, 0.25], ["V", "2a", 0, 0, 0], ["Cl", "4e", 0, 0, 0.2252], ["Cl", "8h", 0.2268, 0.2268, 0]], "relaxed_in": "r²SCAN+U+rVV10 (U = 1 eV on V)", "starting_structure": "a guess, made by putting other elements into another crystal's structure, with its cell estimated from like compounds, by learned potentials and a fit to DFT's volumes"}, "ground_state": {"method": "r²SCAN+U+rVV10", "program": "dft", "energy_above_hull_meV_per_atom": 0, "magnetic_order": "ferromagnetic", "kind_of_order_is_decided_in_this_method": false}, "notes_on_the_results": {"notes": ["The zone's boundary is listed only where a wave doubles the cell. The softest mode there has 67% of its kinetic energy on Fr and 25% on Cl, and moves the atoms mostly perpendicular to c.", "The forces are those of its calculated ferromagnetic order at 0 K.", "Its d or f orbitals are ordered, and how its modes split depends on which of their states the search found.", "The remaining notes are on the crystal's structure and ground state.", "The crystal's relaxation began in space group Fm-3m with 9 atoms in the primitive cell, and didn't keep that symmetry.", "The magnetic order is undecided, since the lowest states are too close to rank with confidence. The spins lie 7.2 Å or more apart and hardly couple, so they would be paramagnetic at all but the lowest temperatures.", "The gap depends on the order: in r²SCAN+U+rVV10 and on the same k-points, another state, with opposed spins and no net moment, has a gap that is 0.20 eV wider."]}, "run_times": {"this_property": ["r²SCAN+U+rVV10 single point (9 atoms, 128 k-points, spin-polarised): 1.7 min on 4 vCPUs (AMD EPYC).", "r²SCAN+U+rVV10 single point, 43 runs (spin-polarised): from 2.1 min (9 atoms, 128 k-points) to 8.0 min (18 atoms, 64 k-points) on 16 vCPUs (AMD EPYC), summing to 3.0 h.", "PBEsol+U single point, 4 runs (9 atoms, spin-polarised): from 4 s (3×3×3 k-mesh, light settings) to 15 s (48 k-points) on 4 vCPUs (AMD EPYC), summing to 31 s.", "PBEsol+U search for the lowest filling of the orbitals, 2 runs (9 atoms, 2×2×2 k-mesh, spin-polarised, light settings): 3 to 36 s each on 4 vCPUs (AMD EPYC).", "PBEsol+U relaxation (9 atoms, 48 k-points, spin-polarised, 8 steps): 45 s on 4 vCPUs (AMD EPYC).", "PBEsol+U relaxation (9 atoms, 5×5×5 k-mesh, spin-polarised, 2 steps): 9 s on 16 vCPUs (AMD EPYC).", "PBEsol+U single point with band energies (9 atoms, 5×5×5 k-mesh, bands at 64 k-points, spin-polarised): 8 s on 16 vCPUs (AMD EPYC).", "PBEsol+U single point with band energies (9 atoms, 5×5×5 k-mesh, bands at 15 k-points, spin-polarised): 15 s on 4 vCPUs (AMD EPYC).", "PBEsol+U DFPT permittivity and Born charges with their ground state (9 atoms, 72 k-points, 288-point k-mesh for the field's response in a reduced basis, 800-point k-mesh for the sum of the electric susceptibility, spin-polarised): 1.9 min on 16 vCPUs (AMD EPYC).", "phonopy, phonon spectrum and thermal properties from given force constants (9 atoms): 3 s on 4 vCPUs (Intel Xeon).", "phonopy, phonon density of states from given force constants (9 atoms): 2 s on 4 vCPUs (Intel Xeon).", "phonopy, phonon dispersion from given force constants (9 atoms): 1 s on 4 vCPUs (Intel Xeon).", "Together these used 48 vCPU-hours."]}}